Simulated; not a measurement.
{"series": "The cleavage of C49 ZrSi2", "what_changes": "the plane", "about": "These values are gathered from the members' own records, and the series may have further members that aren't given here. A pair of members is compared in the methods that have both. The methods disagree on it if two put it in opposite orders, each by more than any stated margin, and it's otherwise too close to tell if one is within that margin. Signs are counted likewise. A percentage is null where the mean size is within the margin. Agreement between methods doesn't show that they're right.", "quantities": [{"quantity": "the lowest relaxed work of separation, in J/m²", "methods_and_checks": ["The work of separation is the energy to part the crystal at a cut, per unit area, and so is the sum of the two new faces' energies. The rigid one moves the two sides apart with no atom relaxed, and the traction is its slope with the opening. r²SCAN relaxed a member in VASP 6.6.1 (a patched build), and any other functional is a single point on its structures, strained to its own lattice but for HSE06 and r²SCAN+rVV10. The main method missed its check against published measurements, most of them taken from abstracts or at second hand: Griffith's toughness was off by 64% (1.3 MPa√m) at the median of 12 measured planes of metallic crystals, and too low in 9, as plastic flow adds to the real one, and the order was right in 60% of the pairs whose measurements differ by over 30%. The plane of lowest toughness was one that is seen to cleave most readily in 36 of 47 crystals."], "members": [{"member": "(0 1 0)", "r2SCAN": 3.12, "PBEsol": 3.56, "RPBE": 2.73, "r2SCAN+rVV10": 3.57}, {"member": "(0 0 1)", "r2SCAN": 3.05, "PBEsol": 3.4, "RPBE": 2.62, "r2SCAN+rVV10": 3.48}, {"member": "(1 0 0)", "note": "No wider cell was searched. From either of two starts, a single point for PBEsol's value kept under half the moments of the state that it repeats, so it may be another magnetic state's. r²SCAN gave the host's atoms at the faces moments of up to 0.23 μB, though the crystal isn't a magnet. It tends to overstate metals' magnetism.", "r2SCAN": 3.72, "PBEsol": 4.15, "RPBE": 3.26, "r2SCAN+rVV10": 4.18}, {"member": "(1 0 1)", "note": "No wider cell was searched. The clean slab's relaxation reaches its held middle, whose bonds changed by up to 4.9% and whose forces reach 0.3 eV/Å. So a thicker slab may give a lower work.", "r2SCAN": 3.3, "PBEsol": 3.68, "RPBE": 2.86, "r2SCAN+rVV10": 3.74}], "agreement": {"margin": 0.03, "all methods": {"on_each_member's_sign": {"agree": 4, "disagree": 0}, "on_each_pair's_order": {"agree": 6, "disagree": 0}}, "PBEsol against r2SCAN": {"on_each_member's_sign": {"agree": 4, "disagree": 0}, "on_each_pair's_order": {"agree": 6, "disagree": 0}, "mean_difference": 0.4, "mean_absolute_difference_as_percent_of_the_mean_size": 12.1, "mean_absolute_difference_in_changes_between_members_as_percent_of_their_mean_size": 14.6}, "RPBE against r2SCAN": {"on_each_member's_sign": {"agree": 4, "disagree": 0}, "on_each_pair's_order": {"agree": 6, "disagree": 0}, "mean_difference": -0.43, "mean_absolute_difference_as_percent_of_the_mean_size": 13.0, "mean_absolute_difference_in_changes_between_members_as_percent_of_their_mean_size": 10.0}, "r2SCAN+rVV10 against r2SCAN": {"on_each_member's_sign": {"agree": 4, "disagree": 0}, "on_each_pair's_order": {"agree": 6, "disagree": 0}, "mean_difference": 0.445, "mean_absolute_difference_as_percent_of_the_mean_size": 13.5, "mean_absolute_difference_in_changes_between_members_as_percent_of_their_mean_size": 4.6}}}, {"quantity": "the rigid work of separation, in J/m²", "methods_and_checks": ["The work of separation is the energy to part the crystal at a cut, per unit area, and so is the sum of the two new faces' energies. The rigid one moves the two sides apart with no atom relaxed, and the traction is its slope with the opening. r²SCAN relaxed a member in VASP 6.6.1 (a patched build), and any other functional is a single point on its structures, strained to its own lattice but for HSE06 and r²SCAN+rVV10. The main method missed its check against published measurements, most of them taken from abstracts or at second hand: Griffith's toughness was off by 64% (1.3 MPa√m) at the median of 12 measured planes of metallic crystals, and too low in 9, as plastic flow adds to the real one, and the order was right in 60% of the pairs whose measurements differ by over 30%. The plane of lowest toughness was one that is seen to cleave most readily in 36 of 47 crystals."], "members": [{"member": "(0 1 0)", "r2SCAN": 3.91, "PBEsol": 4.09, "RPBE": 3.38, "r2SCAN+rVV10": 4.34}, {"member": "(0 0 1)", "r2SCAN": 3.45, "PBEsol": 3.68, "RPBE": 2.96, "r2SCAN+rVV10": 3.88}, {"member": "(1 0 0)", "note": "No wider cell was searched. From either of two starts, a single point for PBEsol's value kept under half the moments of the state that it repeats, so it may be another magnetic state's. r²SCAN gave the host's atoms at the faces moments of up to 0.23 μB, though the crystal isn't a magnet. It tends to overstate metals' magnetism.", "r2SCAN": 4.28, "PBEsol": 4.59, "RPBE": 3.74, "r2SCAN+rVV10": 4.73}, {"member": "(1 0 1)", "note": "No wider cell was searched. The clean slab's relaxation reaches its held middle, whose bonds changed by up to 4.9% and whose forces reach 0.3 eV/Å. So a thicker slab may give a lower work.", "r2SCAN": 3.91, "PBEsol": 4.24, "RPBE": 3.4, "r2SCAN+rVV10": 4.35}], "agreement": {"margin": 0.03, "all methods": {"on_each_member's_sign": {"agree": 4, "disagree": 0}, "on_each_pair's_order": {"agree": 5, "disagree": 0, "too_close_to_tell": 1}}, "PBEsol against r2SCAN": {"on_each_member's_sign": {"agree": 4, "disagree": 0}, "on_each_pair's_order": {"agree": 5, "disagree": 0, "too_close_to_tell": 1}, "mean_difference": 0.262, "mean_absolute_difference_as_percent_of_the_mean_size": 6.8, "mean_absolute_difference_in_changes_between_members_as_percent_of_their_mean_size": 21.3}, "RPBE against r2SCAN": {"on_each_member's_sign": {"agree": 4, "disagree": 0}, "on_each_pair's_order": {"agree": 5, "disagree": 0, "too_close_to_tell": 1}, "mean_difference": -0.518, "mean_absolute_difference_as_percent_of_the_mean_size": 13.3, "mean_absolute_difference_in_changes_between_members_as_percent_of_their_mean_size": 6.8}, "r2SCAN+rVV10 against r2SCAN": {"on_each_member's_sign": {"agree": 4, "disagree": 0}, "on_each_pair's_order": {"agree": 5, "disagree": 0, "too_close_to_tell": 1}, "mean_difference": 0.437, "mean_absolute_difference_as_percent_of_the_mean_size": 11.3, "mean_absolute_difference_in_changes_between_members_as_percent_of_their_mean_size": 2.8}}}, {"quantity": "the peak of the rigid traction, in GPa", "methods_and_checks": ["The work of separation is the energy to part the crystal at a cut, per unit area, and so is the sum of the two new faces' energies. The rigid one moves the two sides apart with no atom relaxed, and the traction is its slope with the opening. r²SCAN relaxed a member in VASP 6.6.1 (a patched build), and any other functional is a single point on its structures, strained to its own lattice but for HSE06 and r²SCAN+rVV10. The main method missed its check against published measurements, most of them taken from abstracts or at second hand: Griffith's toughness was off by 64% (1.3 MPa√m) at the median of 12 measured planes of metallic crystals, and too low in 9, as plastic flow adds to the real one, and the order was right in 60% of the pairs whose measurements differ by over 30%. The plane of lowest toughness was one that is seen to cleave most readily in 36 of 47 crystals."], "members": [{"member": "(0 1 0)", "r2SCAN": 29.2, "PBEsol": 29.9, "RPBE": 26.5, "r2SCAN+rVV10": 30.0}, {"member": "(0 0 1)", "r2SCAN": 30.2, "PBEsol": 30.9, "RPBE": 26.9, "r2SCAN+rVV10": 31.0}, {"member": "(1 0 0)", "note": "No wider cell was searched. From either of two starts, a single point for PBEsol's value kept under half the moments of the state that it repeats, so it may be another magnetic state's. r²SCAN gave the host's atoms at the faces moments of up to 0.23 μB, though the crystal isn't a magnet. It tends to overstate metals' magnetism.", "r2SCAN": 25.6, "PBEsol": 27.3, "RPBE": 23.3, "r2SCAN+rVV10": 26.4}, {"member": "(1 0 1)", "note": "No wider cell was searched. The clean slab's relaxation reaches its held middle, whose bonds changed by up to 4.9% and whose forces reach 0.3 eV/Å. So a thicker slab may give a lower work.", "r2SCAN": 25.5, "PBEsol": 27.2, "RPBE": 23.4, "r2SCAN+rVV10": 26.4}], "agreement": {"margin": 0.3, "all methods": {"on_each_member's_sign": {"agree": 4, "disagree": 0}, "on_each_pair's_order": {"agree": 5, "disagree": 0, "too_close_to_tell": 1}}, "PBEsol against r2SCAN": {"on_each_member's_sign": {"agree": 4, "disagree": 0}, "on_each_pair's_order": {"agree": 5, "disagree": 0, "too_close_to_tell": 1}, "mean_difference": 1.2, "mean_absolute_difference_as_percent_of_the_mean_size": 4.3, "mean_absolute_difference_in_changes_between_members_as_percent_of_their_mean_size": 22.6}, "RPBE against r2SCAN": {"on_each_member's_sign": {"agree": 4, "disagree": 0}, "on_each_pair's_order": {"agree": 5, "disagree": 0, "too_close_to_tell": 1}, "mean_difference": -2.6, "mean_absolute_difference_as_percent_of_the_mean_size": 9.4, "mean_absolute_difference_in_changes_between_members_as_percent_of_their_mean_size": 22.6}, "r2SCAN+rVV10 against r2SCAN": {"on_each_member's_sign": {"agree": 4, "disagree": 0}, "on_each_pair's_order": {"agree": 5, "disagree": 0, "too_close_to_tell": 1}, "mean_difference": 0.825, "mean_absolute_difference_as_percent_of_the_mean_size": 3.0, "mean_absolute_difference_in_changes_between_members_as_percent_of_their_mean_size": 1.7}}}, {"quantity": "Griffith's toughness at its least, in MPa√m", "methods_and_checks": ["The work of separation is the energy to part the crystal at a cut, per unit area, and so is the sum of the two new faces' energies. The rigid one moves the two sides apart with no atom relaxed, and the traction is its slope with the opening. r²SCAN relaxed a member in VASP 6.6.1 (a patched build), and any other functional is a single point on its structures, strained to its own lattice but for HSE06 and r²SCAN+rVV10. The main method missed its check against published measurements, most of them taken from abstracts or at second hand: Griffith's toughness was off by 64% (1.3 MPa√m) at the median of 12 measured planes of metallic crystals, and too low in 9, as plastic flow adds to the real one, and the order was right in 60% of the pairs whose measurements differ by over 30%. The plane of lowest toughness was one that is seen to cleave most readily in 36 of 47 crystals."], "members": [{"member": "(0 1 0)", "r2SCAN": 0.8}, {"member": "(0 0 1)", "r2SCAN": 0.9}, {"member": "(1 0 0)", "note": "No wider cell was searched. From either of two starts, a single point for PBEsol's value kept under half the moments of the state that it repeats, so it may be another magnetic state's. r²SCAN gave the host's atoms at the faces moments of up to 0.23 μB, though the crystal isn't a magnet. It tends to overstate metals' magnetism.", "r2SCAN": 0.94}, {"member": "(1 0 1)", "note": "No wider cell was searched. The clean slab's relaxation reaches its held middle, whose bonds changed by up to 4.9% and whose forces reach 0.3 eV/Å. So a thicker slab may give a lower work.", "r2SCAN": 0.94}]}]}